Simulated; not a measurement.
{"formula": "Na3Er3ZrS8", "space_group": "R-3m", "property": "effective masses", "method": {"name": "r²SCAN without spin–orbit coupling or phonons, as the bare bands' conductivity masses, averaged over each edge's carriers at 300 K", "program": "Our DFT code and BoltzTraP2 26.3.1", "known_error": "We have no test with 4f electrons in the core, and in our tests against HSE06 with spin–orbit coupling, r²SCAN's mean masses were 8% off for the electrons of 12 semiconductors and 13% off for the holes of nine, which were mostly too light."}, "notes": ["A carrier's mass is the harmonic mean over directions.", "The distance to the next band is the least at one k-point, among the states within 0.1 eV of the edge.", "Real 4f levels, which are left out, can lie within the gap, and then take the place of a band edge.", "Spin–orbit coupling splits a degenerate valence top, and can make the holes' density-of-states mass lighter.", "The remaining notes are on the crystal's structure and ground state.", "Er is calculated as trivalent, with its 4f electrons held in the core, so their moment and levels are left out. Its PAW file is pslibrary's, regenerated with an added f projector that was set by agreement with VASP.", "The gap in r²SCAN is usually too narrow, but the 4f levels that are left out, above all Pr's and Tb's, can really lie inside a wide gap, and make the real one narrower still."], "values": {"electron_mass_mₑ": 0.85, "electron_masses_by_direction_mₑ": {"in the ab plane": 0.68, "along c": 1.7}, "electron_density_of_states_mass_mₑ": 0.86, "effective_density_of_conduction_states_at_300_K_per_cm3": 2e+19, "conduction_bottom_at": "Γ", "distance_to_the_next_conduction_band_eV": 0.07, "hole_mass_mₑ": 0.88, "hole_masses_by_direction_mₑ": {"in the ab plane": 0.62, "along c": 5.6}, "hole_density_of_states_mass_mₑ": 2.1, "effective_density_of_valence_states_at_300_K_per_cm3": 7.7e+19, "valence_top_at": "Γ", "distance_to_the_next_valence_band_eV": 0.0}, "structure": {"cell": {"a": 7.77, "c": 19.97}, "sites": [["Na", "9d", 0.5, 0, 0.5], ["Er", "9e", 0.5, 0, 0], ["Zr", "3a", 0, 0, 0], ["S", "6c", 0, 0, 0.2579], ["S", "18h", 0.1598, 0.8402, 0.0727]], "relaxed_in": "r²SCAN", "starting_structure": "a calculated one from the Alexandria database"}, "ground_state": {"method": "r²SCAN", "program": "our DFT code", "energy_above_hull_meV_per_atom": 0, "magnetic_order_without_4f_moments": "none"}, "notes_on_the_results": {"notes": ["Two bands meet at the valence top, to within 5 meV."]}, "run_times": {"this_property": ["Our DFT code, r²SCAN single point with band energies, 2 runs (15 atoms, 3×3×3 k-mesh): 9 s (bands at 1 k-point) and 17 s (bands at 28 k-points) on 4 vCPUs (Intel Xeon).", "Our DFT code, r²SCAN single point with band energies, 5 runs (15 atoms, 3×3×3 k-mesh): from 5 s (bands at 69 k-points) to 24 s (bands at 250 k-points) on 16 vCPUs, summing to 61 s.", "BoltzTraP2, band interpolation and Boltzmann transport (15 atoms, 6 bands, 486 irreducible k-points): 25 s on 4 vCPUs (AMD EPYC).", "Together these used 20 vCPU-minutes."]}}